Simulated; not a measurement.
{"formula": "Ca3EuPt2Si6", "space_group": "P6/mmm", "property": "electric field gradients and quadrupole couplings", "method": {"name": "r²SCAN", "program": "dft", "known_error": "These runs use the DFT code's usual PAW data, as the ground state did."}, "notes": ["The gradients are for atoms at rest. Vzz is the tensor's principal value of largest size. A coupling is the size of eQVzz/h, for the isotope's tabulated quadrupole moment Q (Stone, IAEA, INDC(NDS)-0833, 2021).", "Spin–orbit coupling is left out, which can move the gradients at and beside Eu and Pt. In our tests it moved some heavy elements' by next to nothing, and Bi's in Bi₂Se₃ by over half.", "We haven't compared a gradient at Eu with measurement, so the known error doesn't cover it.", "We haven't compared a gradient at Pt with measurement, so the known error doesn't cover it.", "The gradients are those of the magnetic state, whose order, uneven filling of the orbitals or slight distortion can give a site a gradient or an asymmetry that the structure's symmetry forbids. Where it makes a site's atoms differ, the largest is given. An NQR line leaves out the hyperfine field of that order, which would split it.", "The remaining notes are on the crystal's structure and ground state.", "r²SCAN puts Eu's filled 4f levels too high, which narrows the gap of a compound of divalent Eu or closes it, and its volume can be 5% too small. It also binds trivalent Eu too weakly, by about 0.6 eV for each Eu atom beyond its usual error, in our test against measurement.", "r²SCAN can choose the wrong magnetic order in a metal."], "caution": "Some of these results are doubtful; see the notes after them.", "values": {"sites": {"Ca": {"Vzz_1e21_V_per_m2": 1.55, "asymmetry": 0.43, "isotope": "43Ca", "quadrupole_coupling_size_MHz": 1.53, "highest_NQR_line_MHz": 0.321}, "Eu": {"Vzz_1e21_V_per_m2": 0.1, "asymmetry": 0.0, "isotope": "151Eu", "quadrupole_coupling_size_MHz": 2.18, "highest_NQR_line_MHz": 0.653}, "Pt": {"Vzz_1e21_V_per_m2": 51.7, "asymmetry": 0.0, "Vzz_axis": "along c"}, "Si": {"Vzz_1e21_V_per_m2": -2.54, "asymmetry": 0.01}}}, "structure": {"cell": {"a": 8.194, "c": 4.268}, "sites": [["Ca", "3f", 0.5, 0, 0], ["Eu", "1a", 0, 0, 0], ["Pt", "2d", "1/3", "2/3", 0.5], ["Si", "6m", 0.1665, 0.333, 0.5]], "relaxed_in": "r²SCAN", "starting_structure": "a calculated one, made by putting other elements into a structure from the Materials Project or the Crystallography Open Database and relaxing it with the learned potential PET-OMat"}, "ground_state": {"method": "r²SCAN", "program": "dft", "energy_above_hull_meV_per_atom": 0, "magnetic_order": "antiferromagnetic"}, "notes_on_the_results": {"notes": ["By Löwdin's projections in the DFT code, Pt's d orbitals hold 9.09 electrons, and dxy + dx²−y² − (dxz + dyz)/2 − dz² is −0.15, with z along the axis of Vzz. These counts move charge from anions to cations, so they compare only between sites with like neighbours, and to about 0.03 electron. A positive imbalance makes Vzz more positive, but uneven p orbitals, which aren't counted, often outweigh it.", "The gradient at Pt is what is left of large parts that cancel.", "At Ca, Eu and Si, a coarser mesh of k-points may change the gradient by up to a quarter, or by 0.04 × 10²¹ V/m² where it is small."]}, "run_times": {"this_property": ["r²SCAN single point with electric field gradients (24 atoms, 8×8×8 k-mesh, spin-polarised): 3.5 min on 16 vCPUs (Intel Xeon).", "r²SCAN single point with electric field gradients on a coarser k-mesh as a check (24 atoms, 6×6×6 k-mesh, spin-polarised): 9.5 min on 4 vCPUs (Intel Xeon).", "r²SCAN single point (24 atoms, 6×6×6 k-mesh, spin-polarised): 52 s on 16 vCPUs (Intel Xeon).", "Together these used 1.8 vCPU-hours."]}}